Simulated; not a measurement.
{"formula": "Sr6As3O", "space_group": "Cmc2_1", "property": "magnetic ground state among collinear orders", "method": {"name": "r²SCAN+rVV10", "program": "dft", "known_error": "On metals with no moment on V to Ni or in an f shell in our tests, it told rightly whether a magnet has a net moment or is an antiferromagnet in 4 of 7, gave moments to 7 of 18 that have no magnetic order, and made weak magnets' moments several times too large. Its competing phases and elements may have used any of our builds. Put on one zero, their energies agreed within 0.13 meV per atom in nine of ten, but about one magnetic run in fifty ended in another state."}, "notes": ["The moments are spins alone, and a site's is that within a sphere whose radius is about 0.4 of its atom's shortest bond.", "A label such as Sr2 counts that element's sites, in the structure's order."], "caution": "Some of these results are doubtful; see the notes after them.", "values": {"magnetic_order": "antiferromagnetic", "kind_of_order_is_decided_in_this_method": false, "net_moment_μB_per_formula_unit": 0.0, "site_moments_μB": {"Sr2": [0.01, -0.01], "Sr3": [0.01, -0.01], "Sr4": [0.01, -0.01], "As1": [0.01, -0.01], "As2": [0.01, -0.01], "O": [0.01, -0.01]}, "list_of_orders": [{"order": "spins opposed in all of the As1–Sr3 pairs at 3.14 Å, all of the As1–Sr4 pairs at 3.14 Å, half of the As2–Sr2 pairs at 3.16 Å, none of the As1–Sr4 pairs at 3.18 Å, all of the Sr4–Sr4 pairs at 3.66 Å and all of the Sr2–Sr4 pairs at 6.13 Å", "energy_meV_per_magnetic_atom": -0.8}, {"order": "an opposed order", "energy_meV_per_magnetic_atom": -0.1}, {"order": "spins opposed in half of the Sr4–Sr4 pairs at 3.66 Å", "energy_meV_per_magnetic_atom": -0.1}, {"order": "parallel spins", "energy_meV_per_magnetic_atom": 0}, {"order": "the ground state's order (spins opposed in all of the As1–Sr3 pairs at 3.14 Å, all of the As1–Sr4 pairs at 3.14 Å, all of the As2–Sr2 pairs at 3.16 Å, none of the As1–Sr4 pairs at 3.18 Å, all of the Sr4–Sr4 pairs at 3.66 Å and all of the Sr2–Sr4 pairs at 6.13 Å)", "energy_meV_per_magnetic_atom": 0.5}]}, "structure": {"cell": {"a": 12.059, "b": 14.927, "c": 7.239}, "sites": [["Sr", "4a", 0, 0.0427, 0], ["Sr", "4a", 0, 0.2161, 0.4715], ["Sr", "8b", 0.1488, 0.2613, 0.994], ["Sr", "8b", 0.1565, 0.4812, 0.4613], ["As", "4a", 0, 0.3835, 0.7432], ["As", "8b", 0.1812, 0.106, 0.6894], ["O", "4a", 0, 0.184, 0.1454]], "relaxed_in": "r²SCAN+rVV10", "starting_structure": "a calculated one from the Alexandria database"}, "ground_state": {"method": "r²SCAN+rVV10", "program": "dft", "energy_above_hull_meV_per_atom": 110}, "notes_on_the_results": {"notes": ["By their coarse meshes of k-points, the list's energies can be several meV off.", "The magnetic order is undecided, since the lowest states are too close to rank with confidence. One of them has a net moment of 0.7 μB per formula unit, and the values are for another. Spins are parallel out to 3.07 Å, and opposed in all of the As1–Sr3 pairs at 3.14 Å and in all of the As1–Sr4 pairs at 3.14 Å. Each spin is spread over several atoms or lies between them. The spin density's absolute value adds up to 0.64 μB per formula unit, and the moments within atomic spheres, without their signs, to 0.07. The state that counts as parallel spins has a net moment of 0.71 μB per formula unit. DFT often gives a metal weak moments that the real one lacks, so this one's may not be real.", "This is the lowest state found from 17 collinear starts. The list's distances and energies, per magnetic atom, are from rougher runs with fewer k-points, on the structure relaxed from parallel spins. With the full k-points, and relaxed only where that promised a gain, this state lies 0.1 meV per magnetic atom below parallel spins. Relaxing this order promised next to no gain, so its structure is the one to which the parallel start relaxed. Most of the moment lies outside the spheres of the atoms that count as magnetic, so these energies aren't couplings between those atoms' spins. The list leaves out the starts that lost their opposed spins, or that were compared only on other k-points, and some higher states. With the full k-points, the start that is lowest in the list ends 0.2 meV per magnetic atom above this order, before either is relaxed. On the structure relaxed from parallel spins, this order lies 0.1 meV per magnetic atom below them with the full k-points, and 0.3 below them with a finer mesh. The atoms that count as magnetic here are 5/6 of the Sr, all of the As and all of the O."]}}